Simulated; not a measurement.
{"formula": "GaN", "space_group": "F-43m", "property": "point defect", "of": {"defect": "Ga on N's site"}, "method": {"name": "r²SCAN supercell at one k-point, searched from several starting structures in PBEsol, corrected for its size, and set against HSE06's band edges", "program": "VASP 6.6.1, with our DFT code for the band edges and the permittivity, our DFT code for the search for higher spins, and pydefect 0.10.1 for the correction", "known_error": "This sort of defect wasn't checked systematically, but donors' levels deeper than 0.1 eV were 0.4 eV from measured ones on average, and anion vacancies' 0.6 eV; formation energies were 0.5 eV off for Schottky and Frenkel pairs, nearly all in halides, and a like calculation of neutral oxygen vacancies was 0.8 eV off."}, "notes": ["N₂ is taken as no richer than at 1000 K and 1 bar, and all else is at 0 K.", "The remaining notes are on the crystal's structure and ground state.", "The gap in r²SCAN is typically 20 to 30% too narrow, by our tests."], "values": {"host_band_gap_eV": 3.0, "stable_charges": [4, 2, 1, 0, -1], "further_charges_may_be_stable": true, "transition_levels": [{"charges": "+4/+2", "above_valence_band_eV": 0.85, "below_conduction_band_eV": 2.15}, {"charges": "+2/+1", "above_valence_band_eV": 1.41, "below_conduction_band_eV": 1.6}, {"charges": "+1/0", "above_valence_band_eV": 1.97, "below_conduction_band_eV": 1.03}, {"charges": "0/-1", "above_valence_band_eV": 2.86, "below_conduction_band_eV": 0.15}], "formation_energy_with_fermi_level_at_valence_band_top_eV": {"+4": 1.22, "+3": 2.17, "+2": 2.92, "+1": 4.33, "0": 6.3, "-1": 9.16, "-2": 12.85}, "formation_energy_with_fermi_level_in_mid_gap_eV": 5.83, "growth_for_these_energies": {"favours_the_defect": "most", "chemical_potentials_from_elements_at_0_K_eV": {"Ga": 0.0, "N": -1.29}, "in_equilibrium_with": ["elemental Ga"]}, "opposite_growth": {"chemical_potentials_from_elements_at_0_K_eV": {"Ga": -0.26, "N": -1.03}, "in_equilibrium_with": ["N₂ gas at 1000 K and 1 bar"], "adds_to_formation_energy_eV": 0.53}, "unpaired_electrons": {"+4": 0, "+2": null, "+1": 1, "0": null, "-1": 1}, "capture_of_a_carrier": {"charge_before": 2, "captures": "electron", "zero_phonon_line_eV": 1.6, "relaxation_energy_eV": 0.49, "mean_phonon_energy_meV": 54, "huang_rhys_factor": null, "classical_barrier_to_nonradiative_capture_eV": null, "emission_peak_if_radiative_eV": 1.11, "emission_width_at_300_K_eV": 0.43}}, "structure": {"cell": {"a": 4.498}, "sites": [["Ga", "4a", 0, 0, 0], ["N", "4c", 0.25, 0.25, 0.25]], "relaxed_in": "r²SCAN", "starting_structure": "a calculated one from the Open Quantum Materials Database"}, "ground_state": {"method": "r²SCAN", "program": "our DFT code", "energy_above_hull_meV_per_atom": 7, "magnetic_order": "none"}, "notes_on_the_results": {"notes": ["Charges from +4 to −2 were calculated, in a supercell of 54 atoms whose images lie 9.5 Å apart. There, at one mean-value k-point, away from Γ, VASP relaxed 23 defect structures with PBEsol, and then, with r²SCAN, the best at each charge that the defect held. A relaxation stops, often at its first step in the second functional, once it is predicted to gain under 4 meV more in the first or 8 meV in the second, and that gain is counted. One that runs out of steps may have up to 50 meV left. The size correction (after Kumagai and Oba) uses a static permittivity of 9.9.", "Aligned by the mean electrostatic potential, HSE06's valence-band top lies 0.56 eV below r²SCAN's, and its conduction-band bottom 0.29 eV above r²SCAN's, whose gap is 2.15 eV with the supercell's settings. Unless it is said below, a deep level stays put while those edges move, so its depth changes by that edge's shift.", "The level (+4/+2) takes more than one electron at once (negative U), and there the charge +3 lies 0.11 eV higher.", "At a charge of −1, with one unpaired electron and 57% of the atoms' spin on three Ga, it has 4 Ga at 2.16 to 2.20 Å, where N had 4 Ga at 1.95 Å. At a charge of 0, with two unpaired electrons and 31% of the atoms' spin on one Ga, it has 4 Ga at 2.17 to 2.24 Å, where N had 4 Ga at 1.95 Å. At a charge of +1, with one unpaired electron and 31% of the atoms' spin on one Ga, it has 4 Ga at 2.20 to 2.34 Å, where N had 4 Ga at 1.95 Å. At a charge of +2, with two unpaired electrons and 33% of the atoms' spin on one Ga, it has 4 Ga at 2.28 to 2.37 Å, where N had 4 Ga at 1.95 Å. At a charge of +4, it has 3 N at 2.03 Å and 3 Ga at 2.39 to 2.43 Å, where N had 4 Ga at 1.95 Å, and lies 1.6 Å off the site.", "Where a closed shell's last filled and first empty orbitals lay close in energy and were at least partly localised, our DFT code relaxed it in r²SCAN both without spin and as a triplet. For the charge of +2, where they lay 0.59 eV apart, the triplet was then relaxed in VASP too, and there it lies 0.08 eV lower than the closed shell, and so takes its place. So the spin at +2 is unsure in r²SCAN. For the charge of 0, where they lay 0.60 eV apart, the triplet was then relaxed in VASP too, and there it lies 0.14 eV lower than the closed shell, and so takes its place. So the spin at 0 is unsure in r²SCAN. No state with opposed spins and no net moment was sought.", "At a charge of +2 the defect can capture an electron from the conduction-band bottom, which frees 1.60 eV. The atoms then move, by 1.6 amu^½ Å in mass-weighted distance, and give 0.49 eV to phonons, so the emission peaks at 1.11 eV. Of that relaxation, 0.18 eV is the correction for the cell's size, mostly for the ions' polarisation beyond it. The motion and its forces are only those within the cell. By the forces that set off that motion, the phonons' mean energy is 54 meV. That makes the band 0.38 eV wide at half its height in the cold, and 0.43 eV at 300 K. The classical barrier to capture and the Huang–Rhys factor are too sensitive to the small forces that were left on the initial structure to be given. Any error in HSE06's gap passes into these energies. Stiff modes rule the phonons' mean energy, so a Huang–Rhys factor made from it would be a lower bound. In our tests in GaN, this method's emission peaks were 0.15 to 0.9 eV too low.", "Where this defect's charge is +4 or +3, an atom has left its site, or a carrier lies some way off, so the defect has no clear centre. The size correction's point charge is then put at whichever of several places, among the defect's parts, makes the correction largest. One point charge describes so extended a defect only roughly, so those energies and their levels are less sure.", "At a charge of −2, where it isn't stable, the last carriers may be the band's own, which only so small a cell holds near the defect. The size correction reaches 4.1 eV, so the energy at a charge of +4 and +3 is less sure. The level (0/−1) lies inside r²SCAN's own conduction band, and would leave the gap if it moved with that edge to HSE06's. No charge more positive than +4 was calculated, though it may reach one, so a level may be missing, and the formation energy too high. Each charge's spin was chosen in PBEsol, unless a triplet was run as above, and at a k-point that splits degenerate levels, so a higher one may be the true one. Only the nearest neighbours are listed, so longer bonds may be left out. HSE06 often makes so wide a gap too narrow, by a few tenths of an eV or, in the widest, by over 2 eV, so levels may lie further from one edge or both than is given, and one just inside the true gap may be missed. The edges' error also passes into the formation energies of charged states, and of those with a shallow or localised carrier.", "The remaining notes are on the crystal's structure and ground state.", "The crystal lies 7 meV per atom above another structure of this formula, one from the Materials Project in space group P6_3mc."]}, "run_times": {"this_property": ["Our DFT code, r²SCAN single point (2 atoms, 7×7×7 k-mesh): 3 s on 4 vCPUs (Intel Xeon 6975P-C).", "Our DFT code, HSE06 single point (2 atoms, 7×7×7 k-mesh): 2 s on 16 vCPUs (AMD EPYC).", "Our DFT code, r²SCAN single point with band energies (2 atoms, 9×9×9 k-mesh, bands at 4 k-points): 5 s on 4 vCPUs (AMD EPYC).", "Our DFT code, r²SCAN DFPT Γ-point phonons, permittivity and Born charges with their ground state (2 atoms, 9×9×9 k-mesh, 9×9×9 k-mesh for the density and further k-points of its own for the field's response): 14 s on 4 vCPUs (Intel Xeon Platinum 8124M).", "pydefect, finite-size charge corrections, 29 runs: 2 to 4 s each on 4 vCPUs, summing to 69 s.", "Our DFT code, r²SCAN relaxation of a supercell's atoms, to compare its spins, 4 runs (54 atoms, 1 k-point): from 16 s (1 step) to 2.0 min (spin-polarised, 4 steps) on 4 vCPUs (Intel Xeon), summing to 5.0 min.", "Its runs, timed or not, include those on the perfect crystal, and any on an element, but not those behind its hull of competing phases."]}}